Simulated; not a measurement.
{"formula": "GeTe", "space_group": "R3m", "property": "a dopant's or impurity's charge states, levels and formation energy", "of": {"defect": "Ir on Ge's site"}, "series": ["Guests on Ge's site in GeTe (R3m)", "Ir on Ge's site in different crystals"], "results": {"r²SCAN+rVV10": {"method": {"name": "r²SCAN+rVV10 supercell at one k-point, searched from several starting structures in PBEsol, corrected for its size, and set against HSE06's band edges, with the energies of the states that are stable or nearly so from a larger supercell of 100 atoms at four k-points", "program": "VASP 6.6.1 for the supercells and the alignment of the band edges, and our DFT code for the host's permittivities, gap in HSE06 and competing phases, with our own scripts for the search, the relaxations and the size correction", "known_error": "As it's run here, against 33 measured levels of 4d and 5d metals on a site (21 in Si or Ge), this method was 0.18 eV off on average, or 14% of the gap (35% at worst), and mostly too high, where guessing mid-gap is 26% off. Any that it didn't find in the gap (5) count as at its edge. That passed our mark. For impurities of all sorts it missed our pass mark in Ge, since it lacked over a fifth of the levels and it often mistook the change from one guest to another: 29 levels were 24% of the gap off on average, and mostly too high. The tests of the method as it's run here weren't blind: the calculation, and our rules for which values count, were refined after results on those cases had been seen, though nothing was fitted to them. Formation energies were checked only for 8 interstitial 3d metals in Si, and were 0.43 eV (16%) from measured ones on average, and mostly too low.", "formation_energies": "They are VASP's, all raised by 0.10 eV, which is our DFT code's difference from it on single points at a charge of −3, each with its own elements. That is because VASP's PAW files here are lighter."}, "values": {"host_band_gap_in_HSE06_eV": 0.72, "stable_charges": [1, -3], "transition_levels": [{"charges": "+1/-3", "above_valence_band_eV": 0.33, "below_conduction_band_eV": 0.39}], "formation_energy_with_fermi_level_at_valence_band_top_eV": {"+1": 2.17, "0": 2.63, "-1": 3.04, "-2": 3.33, "-3": 3.46, "-4": 4.6, "-5": 5.62}, "formation_energy_with_fermi_level_in_mid_gap_eV": 2.38, "growth_for_these_energies": {"favours_the_defect": "most", "chemical_potentials_from_elements_at_0_K_eV": {"Ir": -1.45, "Ge": -0.08}, "in_equilibrium_with": ["elemental Te", "solid Ge₃Ir₂Te₃ from Alexandria"]}, "capture_of_a_carrier": {"check_of_the_relaxation_energy": {"method": "r²SCAN+rVV10 in VASP, on its own structures, corrected for each cell's size", "in_the_first_supercell_at_one_k_point_eV": 0.09, "in_100_atoms_with_four_k_points_eV": 0.05, "note": "With those four the defect's level is a partly filled band, which can hide a real Jahn–Teller distortion, so that cell's value may itself be too low."}, "charge_before": 0, "captures": "hole", "zero_phonon_line_eV": 0.46, "relaxation_energy_eV": 0.09, "mean_phonon_energy_meV": null, "huang_rhys_factor": null, "classical_barrier_to_nonradiative_capture_eV": null}}, "bader_charges": {"method": "Bader's partition of r²SCAN+rVV10's density in our DFT code, on VASP's structures and spins, in units of e. They are usually much smaller than formal charges.", "by_the_cell's_charge": {"+1": {"guest": -0.2, "atom_that_it_replaces": 0.39, "nearest_neighbours": [{"element": "Te", "count": 6, "mean_charge": -0.24, "in_the_perfect_crystal": -0.39}]}, "−3": {"guest": -0.73, "atom_that_it_replaces": 0.39, "nearest_neighbours": [{"element": "Ge", "count": 3, "mean_charge": 0.39, "in_the_perfect_crystal": 0.39}, {"element": "Te", "count": 4, "mean_charge": -0.35, "in_the_perfect_crystal": -0.39}]}}}, "second_code": {"method": "Our DFT code repeated the stable states in r²SCAN+rVV10 as single points on VASP's structures and spins, with its own PAW files and its own energies of the elements. It then searched each for a lower electronic state, with the spin free and the atoms held. The structures, the band edges, any change in a larger supercell and any hydrogen-like estimate are taken from the first calculation, so those aren't checked.", "levels_above_valence_band": {"(+1/−3)": {"VASP_eV": 0.33, "dft_eV": 0.33, "difference_as_percent_of_the_gap": 1.3}}, "formation_energy_from_the_elements_in_mid_gap": {"VASP_eV": 0.93, "dft_eV": 1.02, "difference_as_percent": 10.4}, "search_by_charge": {"+1": "It found no state more than 0.05 eV lower.", "−3": "It found no state more than 0.05 eV lower."}}, "g0w0": {"method": "Our DFT code ran G₀W₀ from r²SCAN, without spin–orbit coupling, on the host's own cell, with a k-mesh of 6×6×6, and on the defect's closed shells, with the supercell's 50 sites and one k-point. A closed shell's quasiparticle gives the level with the atoms held, and our own code corrects that for the cell's size, taking its charge as a point. VASP's energy of the relaxation that follows is added where an electron leaves, and subtracted where one arrives. A level that takes several electrons at once is the mean of its steps. These levels weren't converged in the cell's size or checked against measurements, and a d or f level can depend strongly on the functional from which G₀W₀ starts.", "host's_gap_eV": 0.72, "levels": {"(+1/−3)": {"r²SCAN+rVV10's_level_as_percent_of_HSE06's_gap": 45, "G₀W₀'s_level_above_its_valence_band_eV": 0.36, "as_percent_of_its_gap": 50, "steps": [{"from_charge": 1, "to_charge": 0, "G₀W₀'s_level_with_the_atoms_held_eV": 0.55, "r²SCAN+rVV10's_relaxation_energy_eV": 0.09, "change_in_a_larger_supercell_eV": 0.09}, {"from_charge": -1, "to_charge": 0, "G₀W₀'s_level_with_the_atoms_held_eV": -0.11, "r²SCAN+rVV10's_relaxation_energy_eV": 0.31, "change_in_a_larger_supercell_eV": 0.17}, {"from_charge": -1, "to_charge": -2, "G₀W₀'s_level_with_the_atoms_held_eV": 0.51, "r²SCAN+rVV10's_relaxation_energy_eV": 0.11, "change_in_a_larger_supercell_eV": -0.03}, {"from_charge": -3, "to_charge": -2, "G₀W₀'s_level_with_the_atoms_held_eV": -0.02, "r²SCAN+rVV10's_relaxation_energy_eV": 0.15, "change_in_a_larger_supercell_eV": 0.01}]}}}}, "HSE06": {"method": {"name": "HSE06 supercell at one k-point, with the atoms relaxed from where r²SCAN+rVV10 left them after a search in PBEsol, and corrected for its size, with r²SCAN+rVV10's changes of energy in a larger supercell of 100 atoms at four k-points", "program": "Our DFT code, after the semilocal runs in VASP 6.6.1, with our own scripts for the search, the relaxations and the size correction", "known_error": "As it's run here, against 33 measured levels of 4d and 5d metals on a site (21 in Si or Ge), this method was 0.12 eV off on average, or 10% of the gap (32% at worst), and mostly too high, where guessing mid-gap is 26% off. Any that it didn't find in the gap (6) count as at its edge. That passed our mark. For impurities of all sorts it missed our pass mark in Ge, since it lacked over a fifth of the levels and it often mistook the change from one guest to another: 30 levels were 24% of the gap off on average, and mostly too high. The tests of the method as it's run here weren't blind: the calculation, and our rules for which values count, were refined after results on those cases had been seen, though nothing was fitted to them."}, "values": {"host_band_gap_eV": 0.72, "stable_charges": [1, -3], "transition_levels": [{"charges": "+1/-3", "above_valence_band_eV": 0.33, "below_conduction_band_eV": 0.39}]}}, "DD-RSH-CAM": {"method": {"name": "DD-RSH-CAM supercell at one k-point, with the atoms relaxed from where r²SCAN+rVV10 left them after a search in PBEsol, and corrected for its size, with r²SCAN+rVV10's changes of energy in a larger supercell of 100 atoms at four k-points", "program": "Our DFT code, after the semilocal runs in VASP 6.6.1, with our own scripts for the search, the relaxations and the size correction", "known_error": "As it's run here, against 31 measured levels of 4d and 5d metals on a site (21 in Si or Ge), this method was 0.17 eV off on average, or 13% of the gap (32% at worst), and mostly too high, where guessing mid-gap is 25% off. Any that it didn't find in the gap (6) count as at its edge. That passed our mark. It gave no value for 2 more. For impurities of all sorts it missed our pass mark in Ge, since it lacked over a fifth of the levels and it often mistook the change from one guest to another: 30 levels were 23% of the gap off on average, and mostly too high. The tests of the method as it's run here weren't blind: the calculation, and our rules for which values count, were refined after results on those cases had been seen, though nothing was fitted to them."}, "values": {"host_band_gap_eV": 0.54, "stable_charges": [1, -3], "transition_levels": [{"charges": "+1/-3", "above_valence_band_eV": 0.22, "below_conduction_band_eV": 0.31}]}}}, "formation_energy_from_the_elements_in_mid_gap": {"about": "The guest comes from its element at 0 K, and any atom that it replaces returns to its own, so no compound limits their chemical potentials. The Fermi level is in the middle of HSE06's gap, and each method has its own lowest charge there. The elements have r²SCAN's structures and magnetic orders in each method, but for weak moments and moves worth under 0.05 eV, and any change that r²SCAN found in a larger supercell is added in each. Unless it's noted otherwise, the r²SCAN and rev-vdW-DF2 values are VASP's, shifted by our DFT code's difference from it on single points in r²SCAN. The HSE06 value comes from the same code and supercells as its levels, with no dispersion forces. The rev-vdW-DF2 value comes from single points in VASP on r²SCAN's structures and spins, at each charge within 0.5 eV of the lowest in r²SCAN. HSE06's and rev-vdW-DF2's formation energies haven't been checked against measurements. HSE06's value rests on elemental Ir, and a hybrid is poorly suited to a metal with partly filled d bands.", "r²SCAN+rVV10": {"program": "VASP, shifted towards our DFT code", "charge": -3, "energy_eV": 1.02}, "HSE06": {"program": "our DFT code", "charge": -3, "energy_eV": 0.67, "by_charge_with_fermi_level_at_valence_band_top_eV": {"+1": 0.44, "−3": 1.75}}, "rev-vdW-DF2": {"program": "VASP, shifted towards our DFT code", "charge": -3, "energy_eV": 1.22}, "agreement": {"on_the_sign": "they agree", "spread_eV": 0.55, "spread_as_percent_of_the_mean_size": 57}}, "explaining_quantities": {"about": "These are for the first supercell, and the charges that came out stable, except those whose energy is only an estimate. Each functional relaxes from the last one's structure, and stops once it's predicted to gain under 8 meV more (16 in r²SCAN, after its first step), so distances may be a few hundredths of an Å off its own minimum, or still the last one's. One k-point can split bonds that should be equal, by as much as 6% for a soft centre in a narrow gap, and so a splitting of that size doesn't show a real distortion. A guest's move off its site may be false too. Orbitals are Kohn–Sham ones at the supercell's one k-point, which misses the band edges, and count from that functional's own valence-band top with no correction for the cell's charge, so they aren't transition levels. The nearest atoms needn't all be bonded.", "host_band_edges_on_r²SCAN+rVV10's_structure_with_the_mean_potentials_aligned": {"r²SCAN+rVV10": {"valence_band_top_eV": 0.0, "conduction_band_bottom_eV": 0.52}, "HSE06": {"valence_band_top_eV": -0.11, "conduction_band_bottom_eV": 0.61}}, "host_static_permittivity_in_r²SCAN_principal_values": [39.2, 105.8, 105.8], "r²SCAN+rVV10": {"moments_and_shares": "within VASP's atomic spheres", "nearest_atoms_of_the_replaced_atom_Å": {"Te": [2.8, 2.86, 2.86, 3.17, 3.18, 3.23]}, "by_charge": {"+1": {"nearest_atoms_Å": {"Te": [2.7, 2.7, 2.7, 2.76, 2.77, 2.84]}, "guest_off_its_site_Å": 0.27, "largest_move_of_a_host_atom_Å": 0.32, "the_cell's_moment_μB": 0, "highest_filled_orbital": {"eV": -0.39, "percent_on_the_guest": 11}, "lowest_empty_orbital": {"eV": 0.37, "percent_on_the_guest": 28}}, "-3": {"nearest_atoms_Å": {"Ge": [2.45, 2.46, 2.56], "Te": [2.59, 2.82, 2.84, 2.97]}, "guest_off_its_site_Å": 2.99, "largest_move_of_a_host_atom_Å": 0.5, "the_cell's_moment_μB": 0, "highest_filled_orbital": {"eV": -0.2, "percent_on_the_guest": 22}, "lowest_empty_orbital": {"eV": 0.74, "percent_on_the_guest": 1}}}}, "HSE06": {"moments_and_shares": "Hirshfeld's and Voronoi's, in our DFT code", "nearest_atoms_of_the_replaced_atom_Å": {"Te": [2.8, 2.86, 2.86, 3.18, 3.18, 3.23]}, "by_charge": {"+1": {"nearest_atoms_Å": {"Te": [2.68, 2.68, 2.69, 2.74, 2.74, 2.8]}, "guest_off_its_site_Å": 0.29, "largest_move_of_a_host_atom_Å": 0.34, "the_cell's_moment_μB": 0, "highest_filled_orbital": {"eV": -0.46, "percent_on_the_guest": 4}, "lowest_empty_orbital": {"eV": 0.67, "percent_on_the_guest": 14}}, "-3": {"nearest_atoms_Å": {"Ge": [2.44, 2.45, 2.53], "Te": [2.57, 2.79, 2.82, 3.01]}, "guest_off_its_site_Å": 3.0, "largest_move_of_a_host_atom_Å": 0.49, "the_cell's_moment_μB": 0, "highest_filled_orbital": {"eV": -0.23, "percent_on_the_guest": 13}, "lowest_empty_orbital": {"eV": 1.07, "percent_on_the_guest": 1}}}}, "DD-RSH-CAM": {"moments_and_shares": "Hirshfeld's and Voronoi's, in our DFT code", "nearest_atoms_of_the_replaced_atom_Å": {"Te": [2.81, 2.87, 2.87, 3.17, 3.17, 3.22]}, "by_charge": {"+1": {"nearest_atoms_Å": {"Te": [2.67, 2.67, 2.68, 2.74, 2.74, 2.8]}, "guest_off_its_site_Å": 0.28, "largest_move_of_a_host_atom_Å": 0.35, "the_cell's_moment_μB": 0, "highest_filled_orbital": {"eV": -0.46, "percent_on_the_guest": 4}, "lowest_empty_orbital": {"eV": 0.46, "percent_on_the_guest": 14}}, "-3": {"nearest_atoms_Å": {"Ge": [2.45, 2.46, 2.56], "Te": [2.55, 2.81, 2.84, 2.97]}, "guest_off_its_site_Å": 2.99, "largest_move_of_a_host_atom_Å": 0.46, "the_cell's_moment_μB": 0, "highest_filled_orbital": {"eV": -0.25, "percent_on_the_guest": 12}, "lowest_empty_orbital": {"eV": 0.75, "percent_on_the_guest": 1}}}}}, "structure": {"host": {"relaxed_in": "r²SCAN+rVV10", "relaxed_by": "our DFT code", "cell": {"a": 4.171, "c": 10.808}, "sites": [["Ge", "3a", 0, 0, 0], ["Te", "3a", 0, 0, 0.4678]], "starting_structure": "a calculated one from the Materials Project"}, "defect_in_r²SCAN+rVV10": {"supercell_vectors_Å": [[0.0, 0.0, -10.808], [10.428, 6.021, -3.603], [0.0, -12.042, -3.603]], "the_16_nearest_atoms_from_the_guest_by_charge_Å": {"+1": [["Te", -1.89, -1.09, 1.59], ["Te", 1.94, -1.08, 1.53], ["Te", 0.04, 2.22, 1.53], ["Te", -1.89, 1.11, -1.69], ["Te", 0.01, -2.19, -1.7], ["Te", 1.94, 1.12, -1.75], ["Ge", 2.05, -1.22, -3.34], ["Ge", -0.04, 2.39, -3.33], ["Ge", -2.1, -1.21, -3.36], ["Ge", 4.15, 0.02, 0.23], ["Ge", 2.09, 3.59, 0.23], ["Ge", -2.11, 3.58, 0.24], ["Ge", 2.04, -3.62, 0.24], ["Ge", -4.18, 0.01, 0.24], ["Ge", -2.08, -3.62, 0.23], ["Ge", -0.03, -2.39, 3.87]], "-3": [["Ge", 1.75, -1.4, -0.98], ["Ge", -0.4, 2.23, -0.95], ["Ge", -0.37, -0.19, 2.53], ["Te", 2.08, 1.24, 0.92], ["Te", -0.41, -2.69, 0.74], ["Te", -2.54, 1.05, 0.73], ["Te", -0.51, -0.25, -2.92], ["Te", 3.82, -2.52, 0.73], ["Ge", 3.75, -0.2, 2.78], ["Ge", 1.66, 3.4, 2.79], ["Te", -0.31, 4.63, 0.74], ["Te", 3.76, -0.17, -2.88], ["Ge", 3.99, 2.35, -1.04], ["Te", 1.69, 3.4, -2.87], ["Te", 1.71, -1.38, 4.29], ["Te", -0.37, 2.24, 4.29]]}}}, "notes": {"on all the methods": ["Charges from +3 to −5 were calculated, in a supercell of 50 atoms whose images lie 10.8 Å apart. There, at one mean-value k-point, away from Γ, VASP relaxed 135 defect structures with PBEsol, and then, with r²SCAN+rVV10, the best at each charge that the defect held. A relaxation stops, often at its first step in the second functional, once it is predicted to gain under 4 meV more in the first or 8 meV in the second (16 after its first step), and that gain is counted. One that runs out of steps may have up to 50 meV left. The size correction (after Kumagai and Oba) uses a static permittivity of 39 to 106 by axis. Of the structures in PBEsol, 68 began from random distortions, at charges of +1, 0, −1, −2, −3, −4 and −5, and seven of these came to no usable end. Where PBEsol left other forms near the best there, the lowest few were relaxed in r²SCAN+rVV10 too. Last, five in PBEsol began from the best structure of a nearby charge. That stage, with its finds carried to nearby charges, lowered the first supercell's own state by 0.18 eV at −3.", "At a charge of −3 it has moved so far that it is really an interstitial beside a vacancy.", "Only the nearest neighbours are listed, so longer bonds may be left out.", "Every value leaves out spin–orbit coupling, which in r²SCAN+rVV10 narrows the host's gap by 0.10 eV (20%). It is strong in the 5d shell of Ir, so any level or spin that involves that shell is less sure.", "The host was relaxed with its symmetry kept. On a coarser k-mesh that both codes took, VASP's gap with the supercell's PAW files differs from our DFT code's in HSE06 by −0.020 eV (−2.7%), and in DD-RSH-CAM by +0.030 eV (+5.5%).", "DD-RSH-CAM's share of exact exchange comes from the electronic permittivity in r²SCAN, and wasn't made self-consistent. Fitted to the screening in the random-phase approximation on r²SCAN's bands, its inverse range is 1.21 Å⁻¹.", "The search can still miss a lower structure. In 91 settled defects of a random sample, twelve further random starting structures at each charge that they held lowered the least energy at some Fermi level by over 0.1 eV in 11, in r²SCAN's first supercell. The median of those falls was 0.4 eV (17% of the gap), and the largest 1.9 eV. Counting unstable charges too, 27 of 424 states fell by over 0.1 eV. This record's values include no such further random structures.", "At a charge of −3, the stage with random starts replaced the search's earlier state, for a gain of under 0.5 eV. That earlier state didn't go on to any larger supercell or hybrid, where it could be the lower. ", "To scale any error here, 0.1 eV is 14% of this crystal's gap in HSE06. The tests and other runs of ours that the methods' notes cite mostly used earlier builds of the programs."], "on r²SCAN+rVV10": ["Aligned by the mean electrostatic potential, HSE06's valence-band top lies 0.11 eV below r²SCAN+rVV10's, and its conduction-band bottom 0.09 eV above r²SCAN+rVV10's, whose gap is 0.52 eV with the supercell's settings. Unless it is said below, a deep level stays put while those edges move, so its depth changes by that edge's shift.", "With r²SCAN+rVV10, VASP also relaxed the states that are stable or nearly so in a larger supercell, of 100 atoms whose images lie 14.0 Å apart, and corrected them likewise. That changed their energies by −0.21 eV at +1, −0.12 eV at 0, +0.05 eV at −1, +0.02 eV at −2, +0.03 eV at −3, +0.17 eV at −4 and +0.50 eV at −5. In that cell they and the perfect crystal were last relaxed with four k-points in place of one, which by itself changed their energies by up to 0.25 eV, except that a state with a trapped or a widely spread carrier kept one, and takes that change from a state without it. One k-point had distorted the perfect crystal there, by 0.06 Å (root mean square), which the four undid. The first supercell keeps such a distortion, of 0.04 Å in r²SCAN+rVV10, so its structures are less sure. The results include those changes, while the structures and the relaxation that follows a capture are the first cell's. Any other charge takes the change of the nearest one that was repeated. Counting from the valence-band top, the first cell alone gave (+1/−3) at 0.26 eV.", "The level (+1/−3) takes more than one electron at once (negative U), and there the charge 0 lies 0.14 eV higher, −1 lies 0.22 eV higher and −2 lies 0.18 eV higher.", "At a charge of +1, it has 6 Te at 2.70 to 2.84 Å, where Ge had 6 Te at 2.81 to 3.23 Å, and lies 0.3 Å off the site. At a charge of −3, it has 3 Ge at 2.45 to 2.56 Å and 4 Te at 2.59 to 2.97 Å, where Ge had 6 Te at 2.81 to 3.23 Å (of which 3 Te are now 5.20 to 5.41 Å away), and lies 3.0 Å off the site.", "At a charge of −1 it or the atoms near it can rearrange, but the best such structure that was found misses being stable by 0.22 eV where it comes nearest: it has 3 Ge at 2.42 to 2.67 Å and 4 Te at 2.70 to 2.93 Å, where Ge had 6 Te at 2.81 to 3.23 Å (of which 3 Te are now 5.21 to 5.48 Å away), and lies 2.8 Å off the site.", "At a charge of 0 the defect can capture a hole from the valence-band top, which frees 0.46 eV. The atoms then move, by 2.7 amu^½ Å in mass-weighted distance, and give 0.09 eV to phonons, so the emission peaks at 0.38 eV. They relax too little within the cell for the phonons' energy to be told from noise, but by a classical estimate the band is 0.16 eV wide at half its height at 300 K. As it came, that energy is 13 meV, for a Huang–Rhys factor of 6.6, which is only for information. The two states' parabolas cross 0.41 eV up, which is the classical barrier to capture without light. Any error in HSE06's gap passes into these energies. This capture is at the level (+1/0), 0.46 eV above the valence-band top and 0.26 eV below the conduction-band bottom. That isn't among the levels above, since the state at a charge of 0 misses being stable by 0.14 eV where it comes nearest. In that state, with one unpaired electron and 43% of the atoms' spin on one Ir, it has 6 Te at 2.69 to 2.81 Å, where Ge had 6 Te at 2.81 to 3.23 Å. This isn't the light of a transition within Ir's own d or f shells, which wasn't calculated. With so little relaxation the barrier can't be told from noise either. In our tests of an earlier version of this method in GaN, emission peaks were 0.15 to 0.9 eV too low, or 4 to 26% of its gap.", "Where Ir has a partly filled d or f shell, its levels are less sure, since r²SCAN misplaces such a shell. No sure result came of the search for a distortion that traps a hole at a charge of −1, so a lower state at a charge of 0 may have been missed.", "At a charge of −4 and −5, where it isn't stable, the last carriers may be the band's own, which only so small a cell holds near the defect.", "The chemical potentials rest on energies at 0 K in r²SCAN+rVV10, by our DFT code, of the elements, the host and any competing phases, each relaxed within its symmetry and searched for lower magnetic states in small cells. Those phases were picked from lists of known and predicted crystals by earlier calculations and learned potentials' estimates, so one may have been missed. Unmeasured cells that seem to be only the host with a little of the guest weren't counted.", "The potentials depend on a compound of which our lists have no measured structure. If it isn't really so stable, the defect would usually cost less."], "on HSE06": ["Our DFT code then relaxed the perfect cell and eight of the defect's structures in HSE06, on the same lattice but without dispersion forces. The perfect cell's atoms moved by up to 0.01 Å, which gained 0.01 eV, and the defect's structures were given the same moves beforehand. The valence-band top and the gap of 0.72 eV are HSE06's by our DFT code for the crystal's own cell, whose atoms were relaxed likewise, but on a k-mesh and with its symmetry kept. That hardly changed the gap.", "At each structure's end our DFT code searched for a lower electronic state, with the net spin free. The atoms were held in that search, so it can miss a state that is lower only once they have moved. For the states that count it found none more than 0.03 eV lower.", "With r²SCAN+rVV10, VASP also relaxed the states that are stable or nearly so in a larger supercell, of 100 atoms whose images lie 14.0 Å apart, and corrected them likewise. That changed their energies by −0.21 eV at +1, −0.12 eV at 0, +0.05 eV at −1, +0.02 eV at −2, +0.03 eV at −3, +0.17 eV at −4 and +0.50 eV at −5. In that cell they and the perfect crystal were last relaxed with four k-points in place of one, which by itself changed their energies by up to 0.25 eV, except that a state with a trapped or a widely spread carrier kept one, and takes that change from a state without it. One k-point had distorted the perfect crystal there, by 0.06 Å (root mean square), which the four undid. The first supercell keeps such a distortion, of 0.04 Å in r²SCAN+rVV10, so its structures are less sure. HSE06 wasn't run in that cell, and its energies at those charges are given the same changes. Any other charge takes the change of the nearest one that was repeated.", "As the Fermi level rises through the gap, the defect's charge goes from +1 to −3. (+1/−3) lies 0.33 eV above the valence-band top and 0.39 eV below the conduction-band bottom. It takes more than one electron at once (negative U), and there the charge 0 lies 0.18 eV higher, −1 lies 0.20 eV higher and −2 lies 0.21 eV higher.", "Counting from the valence-band top, the study from r²SCAN+rVV10's energies, in the same gap, has (+1/−3) at 0.32 eV.", "At a charge of +1, it has 6 Te at 2.68 to 2.80 Å, where Ge had 6 Te at 2.81 to 3.24 Å, and lies 0.3 Å off the site. At a charge of −3, it has 3 Ge at 2.44 to 2.53 Å and 4 Te at 2.57 to 3.01 Å, where Ge had 6 Te at 2.81 to 3.24 Å (of which 3 Te are now 5.22 to 5.45 Å away), and lies 3.0 Å off the site.", "At a charge of −1 it can rearrange, but the best such structure that was found misses being stable by 0.20 eV where it comes nearest: it has 3 Ge at 2.41 to 2.67 Å and 4 Te at 2.65 to 2.92 Å, where Ge had 6 Te at 2.81 to 3.24 Å (of which 3 Te are now 5.25 to 5.52 Å away), and lies 2.8 Å off the site.", "The defect's own relaxation in HSE06 gained 0.03 eV at +1, 0.02 eV at 0, 0.04 eV at −1, 0.03 eV at −2, 0.05 eV at −3, 0.08 eV at −4 and 0.12 eV at −5.", "The following capture's numbers are only for information, and aren't settled, since one of its two states isn't counted as stable. At a charge of 0 the defect can capture a hole from the valence-band top, which frees 0.51 eV. The atoms then move, by 3.0 amu^½ Å in mass-weighted distance, and give 0.11 eV to phonons, so the emission peaks at 0.41 eV. Of that relaxation, 0.02 eV is the correction for the cell's size, mostly for the ions' polarisation beyond it. The motion and its forces are only those within the cell. By the forces that set off that motion, the phonons' mean energy is 13 meV, and so the Huang–Rhys factor is 8.3. That makes the band 0.09 eV wide at half its height in the cold, and 0.18 eV at 300 K. The two states' parabolas cross 0.38 eV up, which is the classical barrier to capture without light. Any error in HSE06's gap passes into these energies. This capture is at the level (+1/0), 0.51 eV above the valence-band top and 0.21 eV below the conduction-band bottom. That isn't among the levels above, since the state at a charge of 0 misses being stable by 0.18 eV where it comes nearest. In that state, with one unpaired electron and 33% of the atoms' spin on one Ir, it has 6 Te at 2.67 to 2.81 Å, where Ge had 6 Te at 2.81 to 3.24 Å, and lies 0.3 Å off the site.", "Where Ir has a partly filled d or f shell, its levels are less sure, since its starting structures and spins come from semilocal functionals, and a hybrid too can misplace such a shell. No sure result came of the search for a distortion that traps a hole at a charge of −1, so a lower state at a charge of 0 may have been missed."], "on DD-RSH-CAM": ["Our DFT code then relaxed the perfect cell and eight of the defect's structures in DD-RSH-CAM, on the same lattice but without dispersion forces. The perfect cell's atoms moved by up to 0.01 Å, which gained 0.01 eV, and the defect's structures were given the same moves beforehand. The valence-band top and the gap of 0.54 eV are DD-RSH-CAM's by our DFT code for the crystal's own cell, whose atoms were relaxed likewise, but on a k-mesh and with its symmetry kept. That narrowed the gap by 0.01 eV. DD-RSH-CAM's share of exact exchange falls from 100% at short range to 3% at long range, which is the inverse of the crystal's electronic permittivity, and is half way between at 0.4 Å.", "At each structure's end our DFT code searched for a lower electronic state, with the net spin free. The atoms were held in that search, so it can miss a state that is lower only once they have moved. For the states that count it found none more than 0.03 eV lower.", "With r²SCAN+rVV10, VASP also relaxed the states that are stable or nearly so in a larger supercell, of 100 atoms whose images lie 14.0 Å apart, and corrected them likewise. That changed their energies by −0.21 eV at +1, −0.12 eV at 0, +0.05 eV at −1, +0.02 eV at −2, +0.03 eV at −3, +0.17 eV at −4 and +0.50 eV at −5. In that cell they and the perfect crystal were last relaxed with four k-points in place of one, which by itself changed their energies by up to 0.25 eV, except that a state with a trapped or a widely spread carrier kept one, and takes that change from a state without it. One k-point had distorted the perfect crystal there, by 0.06 Å (root mean square), which the four undid. The first supercell keeps such a distortion, of 0.04 Å in r²SCAN+rVV10, so its structures are less sure. DD-RSH-CAM wasn't run in that cell, and its energies at those charges are given the same changes. Any other charge takes the change of the nearest one that was repeated.", "As the Fermi level rises through the gap, the defect's charge goes from +1 to −3. (+1/−3) lies 0.22 eV above the valence-band top and 0.31 eV below the conduction-band bottom. It takes more than one electron at once (negative U), and there the charge 0 lies 0.12 eV higher, −1 lies 0.24 eV higher and −2 lies 0.20 eV higher.", "Counting from the valence-band top, the study from r²SCAN+rVV10's energies, in HSE06's gap of 0.7 eV, has (+1/−3) at 0.32 eV. That puts (+1/−3) 0.40 eV below HSE06's conduction-band bottom.", "At a charge of +1, it has 6 Te at 2.67 to 2.80 Å, where Ge had 6 Te at 2.82 to 3.22 Å, and lies 0.3 Å off the site. At a charge of −3, it has 3 Ge at 2.45 to 2.56 Å and 4 Te at 2.55 to 2.97 Å, where Ge had 6 Te at 2.82 to 3.22 Å (of which 3 Te are now 5.22 to 5.43 Å away), and lies 3.0 Å off the site.", "At a charge of −1 it can rearrange, but the best such structure that was found misses being stable by 0.24 eV where it comes nearest: it has 3 Ge at 2.41 to 2.68 Å and 4 Te at 2.65 to 2.92 Å, where Ge had 6 Te at 2.82 to 3.22 Å (of which 3 Te are now 5.23 to 5.51 Å away), and lies 2.8 Å off the site.", "The defect's own relaxation in DD-RSH-CAM gained 0.01 eV at +1, 0.01 eV at 0, 0.02 eV at −1, 0.02 eV at −2, 0.02 eV at −3, 0.02 eV at −4 and 0.02 eV at −5.", "The following capture's numbers are only for information, and aren't settled, since one of its two states isn't counted as stable. At a charge of 0 the defect can capture a hole from the valence-band top, which frees 0.35 eV. The atoms then move, by 2.9 amu^½ Å in mass-weighted distance, and give 0.10 eV to phonons, so the emission peaks at 0.25 eV. They relax too little within the cell for the phonons' energy to be told from noise, but by a classical estimate the band is 0.17 eV wide at half its height at 300 K. As it came, that energy is 13 meV, for a Huang–Rhys factor of 7.6, which is only for information. The two states' parabolas cross 0.16 eV up, which is the classical barrier to capture without light. Any error in DD-RSH-CAM's gap passes into these energies. This capture is at the level (+1/0), 0.35 eV above the valence-band top and 0.19 eV below the conduction-band bottom. That isn't among the levels above, since the state at a charge of 0 misses being stable by 0.12 eV where it comes nearest. In that state, with one unpaired electron and 36% of the atoms' spin on one Ir, it has 6 Te at 2.67 to 2.81 Å, where Ge had 6 Te at 2.82 to 3.22 Å.", "Where Ir has a partly filled d or f shell, its levels are less sure, since its starting structures and spins come from semilocal functionals, and a hybrid too can misplace such a shell. No sure result came of the search for a distortion that traps a hole at a charge of −1, so a lower state at a charge of 0 may have been missed."]}, "run_times": ["HSE06 single point, with a search for lower states, in our DFT code (50 atoms): 11 s on one H200.", "HSE06 relaxation, with a search for lower states, in our DFT code, 3 runs (50 atoms): 14 to 18 s each on one H200.", "HSE06 band edges of the host in our DFT code, 2 runs (2 atoms): 5 to 11 s each on 16 vCPUs (AMD EPYC, Intel Xeon).", "HSE06 relaxation of the host's own cell in our DFT code (2 atoms): 12 s on 8 vCPUs (AMD EPYC).", "HSE06 relaxation, with a search for lower states, in our DFT code, 7 runs (50 atoms): 395 to 1,015 s each on 8 vCPUs (AMD EPYC, Intel Xeon).", "DD-RSH-CAM single point, with a search for lower states, in our DFT code, 2 runs (50 atoms): 11 to 24 s each on one H200.", "DD-RSH-CAM relaxation, with a search for lower states, in our DFT code, 2 runs (50 atoms): 16 to 32 s each on one H200.", "DD-RSH-CAM band edges of the host in our DFT code, 2 runs (2 atoms): 7 to 8 s each on 16 vCPUs (AMD EPYC).", "DD-RSH-CAM relaxation of the host's own cell in our DFT code (2 atoms): 9 s on 8 vCPUs (AMD EPYC).", "DD-RSH-CAM relaxation, with a search for lower states, in our DFT code, 7 runs (50 atoms): 285 to 1,414 s each on 8 vCPUs (AMD EPYC).", "HSE06 single point, with a search for lower states, in our DFT code (50 atoms): 118 s on 8 vCPUs (AMD EPYC).", "HSE06 single point of a reference in our DFT code, 2 runs (1 to 2 atoms): 16 to 20 s each on 8 vCPUs (AMD EPYC).", "r²SCAN+rVV10 single point, with a search for lower states, in our DFT code, 3 runs (50 atoms): 86 to 178 s each on 8 vCPUs (AMD EPYC, Intel Xeon).", "r²SCAN+rVV10 single point of a reference in our DFT code, 2 runs (1 to 2 atoms): 3 to 10 s each on 8 vCPUs (AMD EPYC, Intel Xeon).", "G₀W₀ of the host in our DFT code (2 atoms): 16 s on 16 vCPUs (AMD EPYC).", "G₀W₀ of a doped supercell in our DFT code, 3 runs (50 atoms): 101 to 130 s each on 16 vCPUs (AMD EPYC, Intel Xeon)."]}